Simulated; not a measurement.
{"formula": "La2IrPd3Ga4", "space_group": "P-4m2", "property": "orbital make-up of the electronic states", "method": {"name": "r²SCAN, with Löwdin's projections of the states", "program": "our DFT code", "known_error": "In our tests on 61 crystals, our DFT code and VASP agreed within 0.05 eV on a centre and 1 point on a share nine times in ten, but another choice of orbitals often changes a share by 10 to 60% of itself, and typically moves a centre by 0.1 eV, or by 0.3 for an early metal's d and 0.7 for a metal's p."}, "notes": ["Our DFT code projects the states on free atoms' orbitals, made orthogonal by Löwdin's method, and our own script averages over energy, so counts and shares are approximate.", "A shell's centre is the mean energy of the middle 80% of its filled states, over all its element's atoms, and its marks are the means around their 10% and 90% points. Its count includes its share of the bonds, so a formally empty shell has one too.", "Energies are from the Fermi level, and states are counted down to −12 eV, or −17 for La 5d, Ga 4s and Ga 4p. A shell may have gaps between its marks, so its centre is a mean and needn't be a level. Weight in a distant band can pull a mark far out, and the centre too.", "Densities of states are of both spins, and are converged to about 5%, except beside narrow peaks and in dips. Those at the Fermi level are averaged over about 0.1 eV, so beside a steep edge they take in its tail.", "The rest of the states lies in shells that aren't named, such as most elements' outer s, or in no orbital, as between the atoms. Most metals' empty p shells aren't projected on, so their neighbours' counts and shares take in part of that weight.", "The d shell of La is wide enough to take in part of the neighbours' states, so its weight in the filled states and at the Fermi level can be too high.", "The f shell of La is empty in the free atom, so its count is mixed in from other states, and its weight in the filled states and at the Fermi level depends much on the projection.", "These states are calculated without spin–orbit coupling, which would split Ir 5d."], "values": {"filled_shells": {"La 5d": {"electrons_per_atom": 2.0, "centre_eV": -2.62, "lower_mark_eV": -6.8, "upper_mark_eV": -0.3}, "La 4f": {"electrons_per_atom": 0.2, "centre_eV": -1.92, "lower_mark_eV": -4.8, "upper_mark_eV": -0.2}, "Ir 5d": {"electrons_per_atom": 8.1, "centre_eV": -2.73, "lower_mark_eV": -4.7, "upper_mark_eV": -1.4}, "Pd 4d": {"electrons_per_atom": 9.2, "centre_eV": -3.59, "lower_mark_eV": -4.9, "upper_mark_eV": -2.3}, "Ga 4s": {"electrons_per_atom": 1.2, "centre_eV": -6.69, "lower_mark_eV": -8.5, "upper_mark_eV": -1.7}, "Ga 4p": {"electrons_per_atom": 2.1, "centre_eV": -2.89, "lower_mark_eV": -5.9, "upper_mark_eV": -0.4}}, "states_at_the_fermi_level_per_eV_per_atom": 0.64, "mean_states_per_eV_per_atom_in_ranges_from_the_fermi_level": {"−1.5 to 0 eV": 0.46, "−0.3 to 0 eV": 0.57, "0 to 0.3 eV": 0.69, "0 to 1.5 eV": 0.53}, "shares_at_the_fermi_level_percent": {"Ga 4p": 38, "La 5d": 28, "Pd 4d": 12, "Ir 5d": 9, "La 4f": 3, "Ga 4s": 3, "the rest": 7}, "states_at_the_fermi_level_per_eV_per_atom_of_its_element": {"La 5d": 0.89, "La 4f": 0.1, "Ir 5d": 0.58, "Pd 4d": 0.25, "Ga 4s": 0.051, "Ga 4p": 0.61}}, "structure": {"cell": {"a": 4.344, "c": 10.249}, "sites": [["La", "2g", 0, 0.5, 0.2472], ["Ir", "1a", 0, 0, 0], ["Pd", "1b", 0.5, 0.5, 0], ["Pd", "2g", 0, 0.5, 0.63], ["Ga", "1c", 0.5, 0.5, 0.5], ["Ga", "1d", 0, 0, 0.5], ["Ga", "2g", 0, 0.5, 0.8758]], "relaxed_in": "r²SCAN", "starting_structure": "a calculated one from the Alexandria database"}, "ground_state": {"method": "r²SCAN", "program": "our DFT code", "energy_above_hull_meV_per_atom": 3, "magnetic_order": "none"}, "notes_on_the_results": {"notes": ["Within 1.5 eV of the Fermi level the density of states, per eV and atom and averaged over about 0.1 eV, is highest (0.70) at +0.15 eV. Within 1.5 eV of the Fermi level it is lowest (0.37) at −1.25 eV."]}, "run_times": {"this_property": ["Our DFT code, r²SCAN single point with density of states (10 atoms, 256 k-points, 1,575-point k-mesh for the density of states): 35 s on 16 vCPUs (AMD EPYC)."]}}